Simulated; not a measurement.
{"formula": "DyAl3", "space_group": "R-3m", "property": "surface energy and work function", "of": {"face": "(0 1 -1 2)", "terminations": ["2 Al, with DyAl at 0.16 Å beneath it as cut", "Al, with Dy at 0.14 Å beneath it as cut"]}, "method": {"name": "r²SCAN on a slab", "program": "our DFT code", "known_error": "In our r²SCAN tests, work functions were 0.2 eV too low on average and up to 0.7 (37 faces of 16 crystals), and five elements' mean surface energies within 21% of measurement; compounds' are untested."}, "notes": ["The surface stress is rough: in our test on one face of a metal, it went from 0.8 to 1.9 N/m with the mesh and the thickness.", "The cut breaks 20.7 Dy–Al (3.01 to 3.09 Å) and 16.5 Al–Al (2.71 to 3.08 Å) bonds per nm², for the two new faces together.", "The slab's two sides differ, so its energy and stress are their means, and any pair of numbers is in the order of the terminations.", "The slab is bare and stoichiometric. A learned potential (PET-OMat) chose its cut and starting positions, from which r²SCAN relaxed it, with its middle held. A reconstruction may have been missed, and no other thickness was tried.", "The remaining notes are on the crystal's structure and ground state.", "Dy is calculated as trivalent, with its 4f electrons held in the core, so their moment and levels are left out. Its PAW file is pslibrary's, regenerated with an added f projector that was set by agreement with VASP."], "structure": {"cell": {"a": 6.154, "c": 21.04}, "sites": [["Dy", "3a", 0, 0, 0], ["Dy", "6c", 0, 0, 0.218], ["Al", "9e", 0.5, 0, 0], ["Al", "18h", 0.1468, 0.8532, 0.5564]], "relaxed_in": "r²SCAN", "starting_structure": "a calculated one from the Materials Project", "slab": {"atoms": 36, "thickness_A": 14.3, "surface_cell": {"a": 6.15, "b": 7.86, "gamma": 90.0}}}, "values": {"mean_surface_energy_J_per_m2": 1.3, "work_function_eV": [4.19, 3.9], "mean_tensile_surface_stress_averaged_over_directions_N_per_m": 1.4, "outer_atoms_move_out_from_slab_middle_A": [{"Al": 0.06}, {"Al": 0.07}]}, "ground_state": {"method": "r²SCAN", "program": "our DFT code", "energy_above_hull_meV_per_atom": 0, "magnetic_order_without_4f_moments": "none"}, "run_times": {"this_property": ["The learned potential PET-OMat, first guess at the structure, which DFT may not use (12 atoms): 8 s on 4 vCPUs (Intel Xeon).", "The learned potential PET-OMat, screening and relaxations of candidate slabs, 3 runs (at most 112 atoms): from 37 s (1 face) to 3.6 min (12 faces) on 16 vCPUs (AMD EPYC), summing to 5.3 min.", "Our DFT code, r²SCAN relaxation in a fixed cell, 4 runs (cell with vacuum): from 12 s (24 atoms, 36 k-points, 5 steps) to 1.8 min (48 atoms, 18 k-points, 6 steps) on 16 vCPUs (Intel Xeon), summing to 3.7 min.", "Our DFT code, r²SCAN single point, 8 runs: from 9 s (24 atoms, 81 k-points, cell with vacuum) to 78 s (36 atoms, 63 k-points, cell with vacuum) on 16 vCPUs, summing to 5.6 min.", "Together these used 3.9 vCPU-hours.", "These runs were for 4 cuts of its faces together."]}}